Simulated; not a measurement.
{"formula": "Ag2CoF5", "space_group": "Pbam", "property": "band gap", "method": {"name": "HSE06, without phonons or spin–orbit coupling", "program": "dft", "known_error": "In our tests HSE06 and r²SCAN disagreed on which magnets are half-metals, as on Co₂MnSi and Co₂FeSi, and we have no test of one spin's gap against measurement."}, "notes": ["HSE06 exaggerates a metal's splitting of the spins, and can make a half-metal of one that really has no such gap, or no moments.", "The calculation keeps the crystal's symmetry, so it could miss a gap that needs orbitals or charges to order, or atoms to pair.", "The remaining notes are on the crystal's structure and ground state.", "r²SCAN+U+rVV10 can choose the wrong magnetic order, or give one to a crystal that really has none."], "caution": "The crystal's structure or ground state is in some doubt; see the notes after the results.", "values": {"band_gap_eV": 0.0, "gap_of_one_spin_eV": 3.98, "sizes_of_the_largest_moments_within_atomic_spheres_μB": {"Co": 2.91, "Ag": 0.21, "F": 0.15}}, "structure": {"cell": {"a": 6.363, "b": 9.529, "c": 3.18}, "sites": [["Ag", "4g", 0.0279, 0.3287, 0], ["Co", "2b", 0, 0, 0.5], ["F", "2d", 0, 0.5, 0.5], ["F", "4g", 0.1586, 0.0787, 0], ["F", "4h", 0.151, 0.8177, 0.5]], "relaxed_in": "r²SCAN+U+rVV10 (U = 2.3 eV on Co)", "starting_structure": "a calculated one from the Alexandria database"}, "ground_state": {"method": "r²SCAN+U+rVV10", "program": "dft", "energy_above_hull_meV_per_atom": 21, "band_gap_eV": 0.0, "magnetic_order": "ferromagnetic"}, "notes_on_the_results": {"notes": ["It is a half-metal in HSE06: the majority spin has a gap of 3.98 eV, with the Fermi level about 0.9 eV above the gap's lower edge.", "In r²SCAN+U+rVV10 it is a half-metal too.", "The remaining notes are on the crystal's structure and ground state.", "The crystal comes out as a metal with its U, which suits insulators: a U favours moments, and an order of charges or orbitals that would open a gap can be missed."]}, "run_times": {"this_property": ["HSE06 single point with band energies, 2 runs (16 atoms, 72 k-points, bands at 12 k-points, spin-polarised): 23 to 29 min each on 16 vCPUs (AMD EPYC).", "PBEsol+U single point, 2 runs (16 atoms, 20 k-points, spin-polarised): 10 to 12 s each on 4 vCPUs (AMD EPYC).", "PBEsol+U search for the lowest filling of the orbitals (16 atoms, 20 k-points, spin-polarised, light settings): 6.5 min on 4 vCPUs (AMD EPYC).", "Together these used 14 vCPU-hours."]}}